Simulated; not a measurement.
{"step": "HCOOH* + F* → HCOO* + HF*", "face": "Pt(111)", "about": "Part of a network of reactions for the thermal atomic layer deposition of Pt on itself. The slab was cut from the crystal at rev-vdW-DF2's lattice (a = 3.954 Å), and is 6.8 Å thick, with its lowest 50% of atoms held. In rev-vdW-DF2's tests of this slab with Cl, CO and an adatom, a finer k-mesh than the energies' moved an energy of adsorption by up to 0.02 eV (1.5%), a wider cell (where the site was the same) by 0.03 eV (1.7%), and more held layers by 0.04 eV (2.7%), where the percentages are of those energies' mean size.", "method": "Plane-wave PAW DFT in our DFT code. rev-vdW-DF2 made the structures and vibrations, from starts that learned potentials proposed, and r²SCAN+rVV10, optB88-vdW and RPBE are single points on those structures. optB88-vdW is close kin to rev-vdW-DF2, so their agreement shows little, and RPBE has no dispersion, so it binds large fragments too weakly. A star marks what is adsorbed. Each fragment is alone in its cell on a clean face, where a film that grows is crowded and rough. Energies are electronic, with no zero-point energy unless they say so. The slab is Pt76, with its lowest 38 atoms held, in a cell of 1.29 nm² by 25 Å, with a dipole correction. Its k-mesh is 2×2 shifted for structures and 3×3 shifted for energies, which are extrapolated from a Gaussian smearing of 0.2 eV. Each energy had a search for lower electronic states. rev-vdW-DF2's also tested for a magnet, and the other methods have spin only where it found one. Wavenumbers are with the slab held still, so by the reduced mass the stretch of a bond to one of its atoms is too low, by up to about half where that atom is much the lighter. Reactants and products are each at their lowest found, and apart, from runs that aren't among those timed here. Atoms count as bonded within 1.22 times the sum of their covalent radii plus 0.1 Å, and hollows of different stacking aren't told apart.", "search": "The learned potential PET-MAD began 18 scans and 40 guesses with the bonds half made, and refined the lowest, which it also tried at 24 other places. Another learned potential climbed from 32 copies of the lowest tops. DFT tried 3 of the lowest paths, and a lower one may exist. Moves between sites and conformers are taken to be faster than the step. One calculator jumped between all these structures, which is the likely cause of any warning on its trajectory's energy.", "known_errors": ["Against 15 barriers of small molecules on Ru, Rh, Ir and NiAl, derived from measurements (three are those of functionals that match molecular beams, one of them RPBE), the mean absolute error was 0.41 eV (46% of the mean size) in rev-vdW-DF2, 0.50 (55%) in r²SCAN+rVV10, 0.35 (39%) in optB88-vdW and 0.16 (18%) in RPBE. On average rev-vdW-DF2 put the 7 from the gas 0.56 eV (77%) too low, the 5 splittings on the surface 0.29 eV (31%) too low and the 3 recombinations 0.28 eV (22%) too high. In rev-vdW-DF2, 29 differences between them of over 0.2 eV (0.87 on average) were 58% off, and 86% had the right sign. So rev-vdW-DF2 missed our pass mark (0.2 eV and 25%, with differences under 50% off and 85% right in sign). RPBE met it. Trends between faces are barely tested. No measured case had a halogen, a precursor or a large ligand, or was on Mo or a silicide.", "A random 162 steps were searched again on PET-MAD alone, about three times as hard and from another seed. In rev-vdW-DF2 its top was over 0.1 eV lower (about 14% of a typical barrier) in 24, and that much higher in 11. Only 10 of the lower ones were converged saddles that lead to the products, and those were at most 0.5 eV lower.", "As a test of the program alone, VASP made r²SCAN+rVV10 single points on the same structures for 1099 steps of smaller fragments without spin. Its barriers differed from our DFT code's by a mean 0.004 eV (0.6% of their mean size), and by at most 0.03."], "outcome": "The top is a saddle that was converged on DFT's forces, with a negative curvature along its mode. DFT relaxations from its two sides gave the structures before and after it. Those could stop at 0.05 eV/Å, so either may be a shelf and no true minimum.", "top_above_the_reactants_eV": {"rev-vdW-DF2": -0.33, "r²SCAN+rVV10": -0.33, "optB88-vdW": -0.35, "RPBE": -0.28, "range": "0.07 eV, 22% of their mean size (0.02 eV without RPBE)"}, "reaction_energy_eV": {"rev-vdW-DF2": -0.6, "r²SCAN+rVV10": -0.6, "optB88-vdW": -0.59, "RPBE": -0.62, "range": "0.03 eV, 5% of their mean size (0.01 eV without RPBE)", "signs": "agree"}, "rates": {"about": "By transition-state theory, at kT/h over the highest in free energy of the top and the two sides, with no tunnelling, diffusion or count of equivalent paths. Where two fragments meet, a constant is per site, and is to be multiplied by both coverages. The adsorbate's atoms vibrate harmonically on a rigid slab, with imaginary modes and those under 50 cm⁻¹ raised to that, which understates the entropy of what is loosely bound.", "°C": [200, 300, 400], "forward": "In every method its free energy only falls, so it's at the theory's ceiling of kT/h, about 1e13 per s.", "backward": {"rev-vdW-DF2_zero_point_change_to_the_top_eV": 0.02, "rev-vdW-DF2_prefactor_over_the_top_at_300_°C_per_s": "9.6e+10", "log10_rate_constant_per_s": {"rev-vdW-DF2": [5.2, 6.4, 7.2], "r²SCAN+rVV10": [5.2, 6.4, 7.2], "optB88-vdW": [5.3, 6.5, 7.3], "RPBE": [4.9, 6.2, 7.0], "range": [0.4, 0.3, 0.3], "range_without_RPBE": [0.1, 0.1, 0.1]}}}, "in_rev-vdW-DF2": {"apart": {"HCOOH*": "O to 1 Pt", "F*": "F to 1 Pt", "HF*": "no bond to the slab", "HCOO*": "O to 1 Pt (×2)"}, "along_the_path": {"before": {"eV_against_the_top_on_the_structures_mesh": -0.05, "parting_O4–H5_Å": 1.08, "forming_H5–F6_Å": 1.33, "bonded": "O to 1 Pt; F to 1 Pt"}, "top": {"eV_against_the_top_on_the_structures_mesh": 0.0, "parting_O4–H5_Å": 1.38, "forming_H5–F6_Å": 1.03, "bonded": "O to 1 Pt; F to 1 Pt"}, "after": {"eV_against_the_top_on_the_structures_mesh": -0.42, "parting_O4–H5_Å": 1.67, "forming_H5–F6_Å": 0.96, "bonded": "O to 1 Pt (×2)"}}, "at_the_top": {"bonds_to_the_slab_Å": {"O1–Pt(s)": [2.1], "F6–Pt(s)": [2.32]}, "own_bonds_Å": {"O1–C2": 1.28, "C2–H3": 1.11, "C2–O4": 1.25, "H5–F6": 1.03}, "bader_charge_e": -0.53, "bader_charges_e": {"O1": -1.04, "C2": 1.59, "H3": 0.09, "O4": -1.16, "H5": 0.69, "F6": -0.7}, "work_function_eV": {"clean": 5.95, "with_it": 5.84}, "d_band_centre_of_the_bonded_atoms_when_clean_eV": -2.18, "largest_move_of_a_slab_atom_Å": 0.11, "wavenumbers_cm-1": "61i 65 68 91 121 162 252 322 420 721 976 1037 1071 1280 1324 1471 2164 2911", "structure_Å": "O1 0.00 0.00 2.15; C2 0.17 -0.94 3.01; H3 -0.41 -0.77 3.94; O4 0.87 -1.97 2.91; H5 2.18 -1.73 2.54; F6 3.15 -1.46 2.32; Pt(s) 0.45 -0.12 0.10; Pt(s) 3.05 -1.24 0.01"}}, "notes": ["In rev-vdW-DF2, r²SCAN+rVV10, optB88-vdW, RPBE the top lies below the reactants or the products, so the barrier is only the rise to the higher of those."], "notes_on_the_results": {"doubts": ["The minimum just before the top, with the reactants side by side, lies 0.39 eV below them apart, so the barrier from there is that much higher."]}, "run_times": ["a search for a fragment's poses with the learned potential PET-MAD (81 atoms): 864 s on 16 vCPUs (Intel Xeon).", "a search for a step's saddles with the learned potential PET-MAD (82 atoms): 1,391 s on 16 vCPUs (Intel Xeon).", "rev-vdW-DF2 search for a saddle and its ends in our DFT code, with the learned potential PET-MAD choosing the steps, 2 runs (82 atoms): 781 to 2,595 s each on 16 vCPUs (Intel Xeon).", "rev-vdW-DF2 relaxation of a slab in our DFT code (76 atoms): 85 s on 16 vCPUs (Intel Xeon).", "rev-vdW-DF2 single point on a slab in our DFT code, with a search for lower electronic states, 3 runs (76 to 82 atoms): 26 to 679 s each on 16 vCPUs (AMD EPYC).", "r²SCAN+rVV10 single point on a slab in our DFT code, with a search for lower electronic states, 2 runs (76 to 82 atoms): 201 to 233 s each on 16 vCPUs (AMD EPYC).", "optB88-vdW single point on a slab in our DFT code, with a search for lower electronic states, 2 runs (76 to 82 atoms): 106 to 167 s each on 16 vCPUs (AMD EPYC, Intel Xeon).", "RPBE single point on a slab in our DFT code, with a search for lower electronic states, 2 runs (76 to 82 atoms): 88 to 93 s each on 16 vCPUs (AMD EPYC, Intel Xeon).", "searches for saddles and their ends with a learned potential, and not DFT (82 atoms): 12 s on one shared H100.", "rev-vdW-DF2 force constants of an adsorbate by finite differences in our DFT code (82 atoms): 895 s on 16 vCPUs (AMD EPYC)."]}